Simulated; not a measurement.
{"formula": "Pb2PtBr8", "space_group": "C2/m", "property": "electric field gradients and quadrupole couplings", "method": {"name": "r²SCAN+rVV10", "program": "dft", "known_error": "In our tests on 74 crystals, 83 quadrupole couplings of various elements lay typically 10% from the measured ones, and within 25% four times in five, though small ones can be far off."}, "notes": ["The gradients are for atoms at rest. Vzz is the tensor's principal value of largest size. A coupling is the size of eQVzz/h, for the isotope's tabulated quadrupole moment Q (Stone, IAEA, INDC(NDS)-0833, 2021). A site's number counts its element's sites in the structure's order.", "Spin–orbit coupling is left out, which can move the gradients at and beside Pb and Pt. In our tests it moved some heavy elements' by next to nothing, and Bi's in Bi₂Se₃ by over half.", "We haven't compared a gradient at Pb with measurement, so the known error doesn't cover it.", "The remaining notes are on the crystal's structure and ground state.", "In our tests on compounds of Rh, Ir, Pd, Pt or Au with oxygen or a halogen, the gap in r²SCAN+rVV10 was typically 30 to 50% narrower than HSE06's, which may itself be too wide."], "caution": "Some of these results are doubtful; see the notes after them.", "structure": {"cell": {"a": 13.951, "b": 6.776, "c": 7.485, "beta": 92.82}, "sites": [["Pb", "4i", 0.1368, 0, 0.545], ["Pt", "2a", 0, 0, 0], ["Br", "4i", 0.1749, 0, 0.9432], ["Br", "4i", 0.322, 0, 0.4197], ["Br", "8j", 0.0338, 0.2513, 0.2346]], "relaxed_in": "r²SCAN+rVV10", "starting_structure": "a calculated one from the Alexandria database"}, "values": {"sites": {"Pb": {"Vzz_1e21_V_per_m2": 28.8, "asymmetry": 0.71}, "Pt": {"Vzz_1e21_V_per_m2": null}, "Br1": {"Vzz_1e21_V_per_m2": 53.8, "asymmetry": 0.43, "Vzz_axis": "towards a neighbouring Pt", "isotope": "79Br", "quadrupole_coupling_size_MHz": 401, "highest_NQR_line_MHz": 207}, "Br2": {"Vzz_1e21_V_per_m2": -16.7, "asymmetry": 0.58, "Vzz_axis": "at 88° to its shortest bond (to Pb)", "isotope": "79Br", "quadrupole_coupling_size_MHz": 125, "highest_NQR_line_MHz": 65.7}, "Br3": {"Vzz_1e21_V_per_m2": 50.7, "asymmetry": 0.19, "Vzz_axis": "towards a neighbouring Pt", "isotope": "79Br", "quadrupole_coupling_size_MHz": 379, "highest_NQR_line_MHz": 190}}}, "ground_state": {"method": "r²SCAN+rVV10", "program": "dft", "energy_above_hull_meV_per_atom": 65, "magnetic_order": "none"}, "notes_on_the_results": {"notes": ["In 10²¹ V/m², Vzz comes out as −3.13 (asymmetry 0.86) at Pt. That isn't given as a value, since it's what is left of large parts that cancel, on which our codes have disagreed.", "By Löwdin's projections, Br1's p orbital along the axis of Vzz holds 1.47 electrons, and the two across it 1.89 each on average; Br2's p orbital along the axis of Vzz holds 1.92 electrons, and the two across it 1.74 each on average; Br3's p orbital along the axis of Vzz holds 1.48 electrons, and the two across it 1.88 each on average. These counts move charge from anions to cations, so they compare only between sites with like neighbours, and to about 0.03 electron. In our tests such counts followed large changes of a gradient, but not always those of about 10%.", "Where the asymmetry is near 1, Vzz's sign and axis say little."]}, "run_times": {"this_property": ["r²SCAN+rVV10 single point with electric field gradients (11 atoms, 120 k-points): 40 s on 16 vCPUs (Intel Xeon).", "r²SCAN+rVV10 single point (11 atoms, 120 k-points): 15 s on 16 vCPUs (Intel Xeon).", "Together these used 15 vCPU-minutes."]}}